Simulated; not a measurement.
{"formula": "Si3N4", "space_group": "Fd-3m", "property": "point defect", "of": {"defect": "C on N's site"}, "method": {"name": "HSE06 supercell at one k-point, with the atoms held where r²SCAN left them after a search in PBEsol, and corrected for its size", "program": "VASP 6.6.1, with our DFT code for the band gap and the permittivities, and pydefect 0.10.1 for the correction"}, "notes": ["VASP then ran HSE06 on six of the defect's structures and on the perfect cell, with the atoms held. Those are the states that were stable in r²SCAN or might become so, and the hybrid hasn't tested any other charge. The valence-band top is the perfect cell's highest level, moved by r²SCAN's step from its k-point to the true top, and the gap of 4.8 eV is HSE06's by our DFT code.", "Each charge's spin was chosen at a k-point that splits degenerate levels, and in PBEsol unless another came close there, so a higher one may be the true one. Only the nearest neighbours are listed, so longer bonds may be left out.", "The remaining notes are on the crystal's structure and ground state.", "The gap in r²SCAN is typically 20 to 30% too narrow, by our tests."], "caution": "Some of these results are doubtful; see the notes after them.", "values": {"host_band_gap_eV": 4.75, "stable_charges": [3, 1, 0, -1], "transition_levels": [{"charges": "+3/+1", "above_valence_band_eV": 0.89, "below_conduction_band_eV": 3.86}, {"charges": "+1/0", "above_valence_band_eV": 1.06, "below_conduction_band_eV": 3.69}, {"charges": "0/-1", "above_valence_band_eV": 1.63, "below_conduction_band_eV": 3.12}]}, "structure": {"origin_choice": 2, "cell": {"a": 7.73}, "sites": [["Si", "8a", 0.125, 0.125, 0.125], ["Si", "16d", 0.5, 0.5, 0.5], ["N", "32e", 0.2574, 0.2574, 0.2574]], "relaxed_in": "r²SCAN", "starting_structure": "a calculated one from the Open Quantum Materials Database"}, "ground_state": {"method": "r²SCAN", "program": "our DFT code", "energy_above_hull_meV_per_atom": 161, "magnetic_order": "none"}, "notes_on_the_results": {"notes": ["Charges from +3 to −1 were calculated, in a supercell of 84 atoms whose images lie 9.5 Å apart. There, at one mean-value k-point, away from Γ, VASP relaxed 16 defect structures with PBEsol, and then, with r²SCAN, the best at each charge that the defect held. A relaxation stops, often at its first step in the second functional, once it is predicted to gain under 4 meV more in the first or 8 meV in the second, and that gain is counted. One that runs out of steps may have up to 50 meV left. The size correction (after Kumagai and Oba) uses a static permittivity of 12.0.", "As the Fermi level rises through the gap, the defect's charge goes from +3 to +1, then 0, then −1. (+3/+1) lies 0.89 eV above the valence-band top and 3.86 eV below the conduction-band bottom. It takes more than one electron at once (negative U), and there the charge +2 lies 0.71 eV higher. (+1/0) lies 1.06 eV above the valence-band top and 3.69 eV below the conduction-band bottom. (0/−1) lies 1.63 eV above the valence-band top and 3.12 eV below the conduction-band bottom.", "Counting from the valence-band top, the study from r²SCAN's energies, in the same gap, has (+3/+1) at 0.75 eV; (+1/0) at 1.27 eV; (0/−1) at 1.85 eV.", "At a charge of −1, it has 4 Si at 1.77 to 1.85 Å, where N had 4 Si at 1.77 to 1.88 Å. At a charge of 0, with one unpaired electron and 47% of the atoms' spin on one C, it has 4 Si at 1.80 to 1.96 Å, where N had 4 Si at 1.77 to 1.88 Å. At a charge of +1, with two unpaired electrons and 50% of the atoms' spin on one C, it has 4 Si at 1.82 to 2.02 Å, where N had 4 Si at 1.77 to 1.88 Å. At a charge of +3, it has 2 N at 1.61 Å and 2 Si at 1.87 to 2.05 Å, where N had 4 Si at 1.77 to 1.88 Å (of which 2 Si are now 2.09 to 3.08 Å away), and lies 1.0 Å off the site.", "HSE06 often makes so wide a gap too narrow, by a few tenths of an eV or, in the widest, by over 2 eV, so levels may lie further from one edge or both than is given, and one just inside the true gap may be missed.", "The remaining notes are on the crystal's structure and ground state.", "The crystal lies 161 meV per atom above another structure of this formula, a measured one (COD 2102550) in space group P6_3/m."], "on_the_method": {"known_error": "Only two deep acceptors' levels were checked, which were 0.06 and 0.13 eV deeper than measured."}}, "run_times": {"this_property": ["Our DFT code, r²SCAN single point (14 atoms, 5×5×5 k-mesh): 6 s on 4 vCPUs (AMD EPYC).", "Our DFT code, HSE06 single point with band energies (14 atoms, 4×4×4 k-mesh, bands at 1 k-point): 15 s on 16 vCPUs (AMD EPYC).", "Our DFT code, r²SCAN single point with band energies (14 atoms, 6×6×6 k-mesh, bands at 4 k-points): 5 s on 4 vCPUs (AMD EPYC).", "Our DFT code, r²SCAN DFPT Γ-point phonons, permittivity and Born charges with their ground state (14 atoms, 5×5×5 k-mesh, further k-points of its own for the field's response): 12 s on 16 vCPUs (AMD EPYC).", "pydefect, finite-size charge corrections, 30 runs: 2 to 3 s each on 4 vCPUs, summing to 65 s.", "Its runs, timed or not, include those on the perfect crystal, and the semilocal search for the defect's structures."]}}